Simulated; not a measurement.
{"material": "amorphous Zr₆₃Si₂₃Ba₁₄ oxide", "family": "amorphous high-κ oxides", "design": {"base": "Zr", "second": "Ba", "second_percent": 14, "third": "Si", "third_percent": 23, "fourth": null, "fourth_percent": 0, "nitrogen": 0}, "nominal_atomic_percent": {"Ba": 4.9, "O": 65.03, "Si": 8.04, "Zr": 22.03}, "method": "The learned potential PET-MAD-S 1.6 cooled 6 melts of about 100 atoms (starting temperature 3900 to 4400 K) at 87 to 98 K/ps, with its pressure corrected to DFT's, to 45% of their starting temperature, and then to 300 K in a few ps. r²SCAN+rVV10 then relaxed each glass's atoms and volume at 0 K. Springs kept the hot anions from pairing. So fast a quench leaves more disorder than a real glass has, and the composition may really crystallise or unmix. VASP then calculated the cells in r²SCAN+rVV10 at one k-point, without spin. A cell counts as relaxed if no force is over 0.15 eV/Å. A learned potential proposes how the ions follow a strain or a field, and directions in which it slides are pinned. That can leave one cell's modulus a fifth too high. The moduli are Voigt's averages, an upper bound. Neighbours are counted within 1.32 times the cation's usual distance to its three nearest anions, and their means are over the cations. The mean bond length averages each kind of bond's median. The formation energy is from the elements' crystals and molecules, whose runs had their own cutoff and k-meshes, with no correction. The electrons' responses are plain r²SCAN's. The spectrum is of independent electrons on a finer mesh, with the empty bands raised by HSE06's shift. Tauc's line is fitted where α is 30,000 to 200,000 per cm, and no gap is given where it ends well below the cells' lowest transitions. The index is at 633 nm, from ε∞ in a finite field, with that spectrum's dispersion.", "check_against_measurements": {"summary": "Against measurements on dense films and bulk glasses of oxides and oxynitrides, this method's mean error, and its root-mean-square error in a change, were: density 1% low and 5% (45 cases); Young's modulus 18% low and 21% (29 cases); index 1% high and 3% (34 cases); dielectric constant κ 3% low and 37% (76 cases); Tauc gap 13% low and 23% (31 cases, and 1 with no value). Over amorphous materials of all sorts, they were 1% high and 2% for 50 bond lengths, and 1% high and 13% for 53 coordination numbers. No formation energy or thermal conductivity was compared.", "properties": {"density": {"bar": "met", "least_change_taken_as_resolved": "12%"}, "Young's modulus": {"bar": "missed, with an error in a change of 21% (23% among films), against a bar of 11% and 64% for predicting no change", "least_change_taken_as_resolved": "26%"}, "refractive index": {"bar": "missed, with an error in a change of 4.1% among films, against a bar of 3.5% and 19% for predicting no change", "least_change_taken_as_resolved": "7%"}, "dielectric constant κ": {"bar": "missed, with an error in a change of 37% (45% among films), against a bar of 15% and 90% for predicting no change", "least_change_taken_as_resolved": "57%"}, "Tauc gap": {"bar": "missed, with an error in a change of 23%, against a bar of 9% and 39% for predicting no change", "least_change_taken_as_resolved": "26%"}, "mean bond length": {"bar": "missed, with an error in a change of 2.7% among films, against a bar of 2% and 22% for predicting no change", "least_change_taken_as_resolved": "4%"}, "mean coordination number": {"bar": "missed, with an error in a change of 13% (15% among films), against a bar of 10% and 69% for predicting no change", "least_change_taken_as_resolved": "17%"}}}, "known_limit": "In the comparison with measurements, five of nine films with much La or Zr had a calculated κ of 1.6 to 1.8 times the measured one, though two of LaLuO₃ had a third too little. So a rise in κ that comes from adding either may not be real.", "density_g_per_cm3": {"mean": 4.752, "standard_error": 0.064, "cells": 6}, "youngs_modulus_gpa": {"mean": 95.91, "standard_error": 5.64, "cells": 6}, "refractive_index": {"mean": 1.958, "standard_error": 0.015, "cells": 4}, "static_dielectric_constant": {"mean": 15.513, "standard_error": 0.645, "cells": 4}, "tauc_gap_ev": {"mean": 5.294, "standard_error": 0.025, "cells": 4}, "mean_coordination": {"mean": 5.995, "standard_error": 0.087, "cells": 6}, "mean_bond_length_angstrom": {"mean": 2.188, "standard_error": 0.01, "cells": 6}, "formation_energy_ev_per_atom": {"mean": -3.464, "standard_error": 0.008, "cells": 6}, "reuss_lower_bound_on_youngs_modulus_gpa": 81.515, "neighbours": {"Ba": {"O": {"number": 8.3, "median_distance_angstrom": 2.832}}, "O": {"Ba": {"number": 0.638, "median_distance_angstrom": 2.832}, "Si": {"number": 0.497, "median_distance_angstrom": 1.633}, "Zr": {"number": 2.092, "median_distance_angstrom": 2.124}}, "Si": {"O": {"number": 4.042, "median_distance_angstrom": 1.633}}, "Zr": {"O": {"number": 6.182, "median_distance_angstrom": 2.124}}}, "spectrum": {"note": "Near and below the gap it includes the defect states that so fast a quench leaves.", "photon_energy_ev": [4.3, 4.8, 5.3, 5.8, 6.3, 6.8, 7.3, 7.8, 8.3], "epsilon_2": [0.0, 0.001, 0.028, 0.35, 1.235, 2.594, 3.774, 4.169, 4.249]}, "notes_on_the_results": {"remarks": ["HSE06's highest filled and lowest empty levels at Γ, which may be a defect's, lie 5.19, 4.73, 5.03, 5.26 eV apart in the cells. It puts the six levels on each side of the gap 1.15 eV further apart, on average, than r²SCAN does.", "Tauc's line is fitted to the cells' mean r²SCAN spectrum of independent electrons, raised by that much, where α is 30,000 to 200,000 cm⁻¹. α first reaches 10,000 cm⁻¹ at 5.50 eV and 100,000 cm⁻¹ at 6.10 eV.", "The cells' own indices are 1.977, 1.961, 1.914, 1.981, and those cells' mean density is 4.741 g/cm³."]}, "run_times": ["melt and quench on the learned potential PET-MAD-S 1.6 (with VASP's single points, to correct its pressure), 6 runs (100 atoms): 3,883 to 5,803 s each on 4 vCPUs (AMD EPYC, Intel Xeon).", "r²SCAN+rVV10 relaxation in VASP, 6 runs (100 atoms): 286 to 2,163 s each on 16 vCPUs (AMD EPYC, Intel Xeon).", "r²SCAN response to a field in VASP, 4 runs (100 atoms): 1,108 to 2,619 s each on 16 vCPUs (AMD EPYC, Intel Xeon).", "r²SCAN+rVV10 force constants in VASP, 4 runs (100 atoms): 503 to 1,012 s each on 16 vCPUs (AMD EPYC, Intel Xeon).", "r²SCAN+rVV10 elastic constants in VASP, 6 runs (100 atoms): 824 to 1,420 s each on 16 vCPUs (AMD EPYC, Intel Xeon).", "HSE06 levels in VASP, 4 runs (100 atoms): 339 to 445 s each on 16 vCPUs (AMD EPYC).", "r²SCAN optical spectrum in VASP, 4 runs (100 atoms): 784 to 2,139 s each on 16 vCPUs (AMD EPYC, Intel Xeon)."]}